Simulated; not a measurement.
{"formula": "LuPO4", "space_group": "I4_1/amd", "property": "the elastic constants, and the bulk, shear and Young's moduli", "method": {"name": "small strains, starting from the crystal as relaxed in rev-vdW-DF2", "program": "VASP 6.6.1", "run_in": "rev-vdW-DF2", "as_run": ["VASP strained the relaxed crystal, in rev-vdW-DF2."], "in_general": "The cell is strained slightly along each independent direction, its atoms are relaxed, and the elastic constants are read from the stresses, in the ground state's own method and magnetic order. The moduli are Hill's means for a dense polycrystal at 0 K. They say how a perfect crystal gives at first, and nothing of when it yields or breaks. Our DFT code, VASP or ABINIT gives the forces and stresses, and our own scripts fit the constants to them. Outside our DFT code they also relax the atoms, and they correct VASP's stress for its cutoff."}, "notes": ["VASP strained the relaxed crystal, in rev-vdW-DF2."], "caution": "Some of these results are doubtful; see the notes after them.", "values": {"bulk_modulus_in_GPa": 156, "shear_modulus_in_GPa": 72, "Young's_modulus_in_GPa": 187}, "structure": {"origin_choice": 2, "cell": {"a": 6.815, "c": 5.986}, "sites": [["Lu", "4a", 0, 0.75, 0.125], ["P", "4b", 0, 0.25, 0.375], ["O", "16h", 0, 0.0729, 0.2122]], "relaxed_in": "rev-vdW-DF2", "starting_structure": "a measured one from the Crystallography Open Database"}, "notes_on_the_results": {"notes": ["Elastic constants in GPa (atoms relaxed under strains of about 1%, x along a and y in the plane of a and b): C₁₁ = 294, C₁₂ = 31.4, C₁₃ = 102, C₃₃ = 375, C₄₄ = 81.7, C₆₆ = 22.5.", "A polycrystal, by Hill's mean: bulk modulus 156 GPa, shear modulus 71.9 GPa, Young's modulus 187 GPa, Poisson's ratio 0.30. The crystal is so anisotropic that the mean is only a rough guide, since Reuss's and Voigt's bounds put the shear modulus between 58.1 and 85.7 GPa."]}, "run_times": {"this_calculation": ["The learned potential PET-OMat, finite-difference Hessian to precondition DFT's relaxation, 4 runs (12 atoms): 11 to 13 s each on 4 vCPUs (AMD EPYC), summing to 47 s.", "VASP, rev-vdW-DF2 relaxation in a fixed cell for the elastic constants, 4 runs (12 atoms, 5×5×5 k-mesh): from 2.5 min (2 steps) to 5.3 min (3 steps) on 16 vCPUs (AMD EPYC), summing to 15 min.", "Together these used 4.1 vCPU-hours."]}}